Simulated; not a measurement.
{"formula": "TiSnBi", "space_group": "Fddd", "property": "orbital make-up of the electronic states", "method": {"name": "r²SCAN, with Löwdin's projections of the states", "program": "our DFT code", "known_error": "In our tests on 61 crystals, our DFT code and VASP agreed within 0.05 eV on a centre and 1 point on a share nine times in ten, but another choice of orbitals often changes a share by 10 to 60% of itself, and typically moves a centre by 0.1 eV, or by 0.3 for an early metal's d and 0.7 for a metal's p."}, "notes": ["Our DFT code projects the states on free atoms' orbitals, made orthogonal by Löwdin's method, and our own script averages over energy, so counts and shares are approximate.", "A shell's centre is the mean energy of the middle 80% of its filled states, over all its element's atoms, and its marks are the means around their 10% and 90% points. Its count includes its share of the bonds, so a formally empty shell has one too.", "Energies are from the Fermi level, and states are counted down to −17 eV. A shell may have gaps between its marks, so its centre is a mean and needn't be a level. Weight in a distant band can pull a mark far out, and the centre too.", "Densities of states are of both spins, and are converged to about 5%, except beside narrow peaks and in dips. Those at the Fermi level are averaged over about 0.1 eV, so beside a steep edge they take in its tail.", "The rest of the states lies in shells that aren't named, such as most elements' outer s, or in no orbital, as between the atoms. Most metals' empty p shells aren't projected on, so their neighbours' counts and shares take in part of that weight.", "These states are calculated without spin–orbit coupling, which would split Bi 6p and Sn 5p."], "values": {"filled_shells": {"Ti 3d": {"electrons_per_atom": 3.0, "centre_eV": -1.33, "lower_mark_eV": -4.3, "upper_mark_eV": -0.3}, "Sn 5s": {"electrons_per_atom": 1.6, "centre_eV": -7.06, "lower_mark_eV": -8.6, "upper_mark_eV": -3.0}, "Sn 5p": {"electrons_per_atom": 2.7, "centre_eV": -2.63, "lower_mark_eV": -7.0, "upper_mark_eV": -0.7}, "Bi 6s": {"electrons_per_atom": 1.8, "centre_eV": -11.03, "lower_mark_eV": -12.6, "upper_mark_eV": -6.3}, "Bi 6p": {"electrons_per_atom": 3.3, "centre_eV": -2.92, "lower_mark_eV": -6.6, "upper_mark_eV": -0.7}}, "states_at_the_fermi_level_per_eV_per_atom": 0.46, "mean_states_per_eV_per_atom_in_ranges_from_the_fermi_level": {"−1.5 to 0 eV": 0.83, "−0.3 to 0 eV": 0.6, "0 to 0.3 eV": 0.48, "0 to 1.5 eV": 0.65}, "shares_at_the_fermi_level_percent": {"Ti 3d": 54, "Sn 5p": 21, "Bi 6p": 21, "Sn 5s": 1, "Bi 6s": 1, "the rest": 3}, "states_at_the_fermi_level_per_eV_per_atom_of_its_element": {"Ti 3d": 0.74, "Sn 5s": 0.014, "Sn 5p": 0.29, "Bi 6s": 0.009, "Bi 6p": 0.29}}, "structure": {"origin_choice": 2, "cell": {"a": 5.66, "b": 9.977, "c": 19.67}, "sites": [["Ti", "16g", 0.125, 0.125, 0.2522], ["Sn", "16f", 0.125, 0.2908, 0.125], ["Bi", "16g", 0.125, 0.125, 0.5453]], "relaxed_in": "r²SCAN", "starting_structure": "a calculated one from the Alexandria database"}, "ground_state": {"method": "r²SCAN", "program": "our DFT code", "energy_above_hull_meV_per_atom": 43, "magnetic_order": "none"}, "notes_on_the_results": {"notes": ["Within 1.5 eV of the Fermi level the density of states, per eV and atom and averaged over about 0.1 eV, is highest (1.03) at +1.25 eV. Within 1.5 eV of the Fermi level it is lowest (0.37) at +0.55 eV."]}, "run_times": {"this_property": ["Our DFT code, r²SCAN single point with density of states (12 atoms, 8×8×8 k-mesh, 14×14×14 k-mesh for the density of states): 72 s on 16 vCPUs (AMD EPYC)."]}}